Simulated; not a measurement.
{"formula": "TlBa2PrCu2O7", "space_group": "P4/mmm", "property": "orbital make-up of the electronic states", "method": {"name": "r²SCAN+U (U = 3 eV on Cu), with Löwdin's projections of the states", "program": "our DFT code", "known_error": "In our tests on eleven compounds of Cr to Ni, VASP's U, which acts on other orbitals than our DFT code's, gave the d states 1 to 9 points more of the valence edge, in one made the lowest empty state another band's, and moved the d states' centre up by up to 0.4 eV and the anion's p down by up to 0.6 in the five where those were compared, while another choice of orbitals often changes a share by 10 to 60% of itself."}, "notes": ["Our DFT code projects the states on free atoms' orbitals, made orthogonal by Löwdin's method, and our own script averages over energy, so counts and shares are approximate.", "A shell's centre is the mean energy of the middle 80% of its filled states, over all its element's atoms, and its marks are the means around their 10% and 90% points. Its count includes its share of the bonds, so a formally empty shell has one too.", "What a shell has below the lowest energy that is counted, as in the 2s bands of N, O and F, is left out, so its count can be short.", "Energies are from the valence-band top, and states are counted down to −12 eV, or −17 for Tl 6s and Ba 5p. A shell may have gaps between its marks, so its centre is a mean and needn't be a level. Weight in a distant band can pull a mark far out, and the centre too.", "The U lowers the filled states of the shell that it acts on and raises the empty ones, so these figures depend on its size.", "The shares of the highest filled and the lowest empty state are means over any states that are degenerate with them. Those within 0.3 eV can differ, since a flatter band nearby can outweigh that state.", "The rest of the states lies in shells that aren't named, such as most elements' outer s, or in no orbital, as between the atoms. Most metals' empty p shells aren't projected on, so their neighbours' counts and shares take in part of that weight.", "The empty d shell of Ba is projected on for the shares, and not for the counts.", "The d shells of Ba and Pr are wide enough to take in part of the neighbours' states, so their weight in the filled states can be too high.", "These states are calculated without spin–orbit coupling, which would split Ba 5p and Tl 6p.", "The remaining notes are on the crystal's structure and ground state.", "Pr is calculated as trivalent, with its 4f electrons held in the core, so their moment and levels are left out. Its PAW file is pslibrary's, regenerated with an added f projector that was set by agreement with VASP.", "Pr's filled 4f level can really lie above the anions' bands, and narrow the gap greatly.", "VASP's runs for spin–orbit coupling didn't start from the ground state's filling of the orbitals, and with a U they may have ended in others.", "In our tests on ten oxides and oxychlorides of divalent Cu, the gap in r²SCAN with a U missed measured ones by 0.4 eV on average, and was from 1.0 too narrow to 0.4 too wide.", "The ground state's values with spin–orbit coupling are our DFT code's without it, plus the changes that VASP finds in r²SCAN+U, since our DFT code can't add it with our PAW files that hold 4f electrons in the core.", "r²SCAN+U can choose the wrong magnetic order, or give one to a crystal that really has none.", "Where Cu is beyond divalent, the gap and the moments can be false: r²SCAN with a U gave both to LaCuO₃, whose films are paramagnetic metals (Wang et al., arXiv:2504.07369, 2025)."], "caution": "The crystal's structure or ground state is in some doubt; see the notes after the results.", "values": {"filled_shells": {"Tl 6s": {"electrons_per_atom": 1.0, "centre_eV": -5.05, "lower_mark_eV": -5.4, "upper_mark_eV": -3.5}, "Tl 6p": {"electrons_per_atom": 0.8, "centre_eV": -2.09, "lower_mark_eV": -5.5, "upper_mark_eV": -0.7}, "Ba 5p": {"electrons_per_atom": 5.9, "centre_eV": -10.56, "lower_mark_eV": -11.1, "upper_mark_eV": -9.2}, "Pr 5d": {"electrons_per_atom": 1.3, "centre_eV": -3.06, "lower_mark_eV": -5.5, "upper_mark_eV": -1.4}, "Cu 3d": {"electrons_per_atom": 9.2, "centre_eV": -3.84, "lower_mark_eV": -5.4, "upper_mark_eV": -1.6}, "O 2p": {"electrons_per_atom": 5.1, "centre_eV": -2.01, "lower_mark_eV": -5.0, "upper_mark_eV": -0.4}}, "shares_within_0.3_eV_of_the_valence_band_top_percent": {"O 2p": 86, "Ba 5d": 4, "Cu 3d": 3, "the rest": 6}, "shares_within_0.3_eV_of_the_conduction_band_bottom_percent": {"Cu 3d": 66, "O 2p": 19, "Pr 5d": 1, "the rest": 14}, "shares_of_the_highest_filled_state_percent": {"O 2p": 87, "Cu 3d": 5, "Ba 5d": 1, "the rest": 7}, "shares_of_the_lowest_empty_state_percent": {"Cu 3d": 68, "O 2p": 15, "Pr 5d": 1, "the rest": 16}}, "structure": {"cell": {"a": 3.902, "c": 12.647}, "sites": [["Tl", "1a", 0, 0, 0], ["Ba", "2h", 0.5, 0.5, 0.2037], ["Pr", "1d", 0.5, 0.5, 0.5], ["Cu", "2g", 0, 0, 0.3621], ["O", "1c", 0.5, 0.5, 0], ["O", "2g", 0, 0, 0.1636], ["O", "4i", 0, 0.5, 0.3773]], "relaxed_in": "r²SCAN+U (U = 3 eV on Cu)", "starting_structure": "a calculated one from the Open Quantum Materials Database"}, "ground_state": {"method": "r²SCAN+U", "program": "our DFT code", "energy_above_hull_meV_per_atom": 0, "magnetic_order_without_4f_moments": "antiferromagnetic"}, "notes_on_the_results": {"notes": ["The highest energy at which Ba 5p holds most of the states is −10.19 eV, with no empty range between that and the next filled states.", "The remaining notes are on the crystal's structure and ground state.", "The electrons with a U may settle in several states, and this is the lowest that a search found in this cell."]}, "run_times": {"this_property": ["Our DFT code, r²SCAN+U single point with density of states, 2 runs (26 atoms, 108 k-points, 500-point k-mesh for the density of states, spin-polarised): 85 to 96 s each on 16 vCPUs (AMD EPYC).", "Of these, the runs added for the analysis of the shells (methods run: r²SCAN+U) used 23 vCPU-minutes.", "Of these, the runs added for the analysis of the band edges (methods run: r²SCAN+U) used 26 vCPU-minutes.", "A calculation may also rest on runs that weren't added for it."]}}